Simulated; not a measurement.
{"series": "Monolayers of SnS's type, with Sn and Se above, Sn and X below", "what_changes": "the element X", "about": "These values are gathered from the members' own records, and the series may have further members that aren't given here. A pair of members is compared in the methods that have both. The methods disagree on it if two put it in opposite orders, each by more than any stated margin, and it's otherwise too close to tell if one is within that margin. Signs are counted likewise. A percentage is null where the mean size is within the margin. Agreement between methods doesn't show that they're right.", "quantities": [{"quantity": "the size of the polarisation along x, in pC/m", "methods_and_checks": ["Plane-wave PAW DFT in VASP, for free-standing layers with static nuclei, each in its method's own structure. Any values in HSE06 or the RPA are instead single points on the r²SCAN+rVV10 structures. Each layer's type of structure is assumed, and it may never have been made in that form. The layer has two puckered planes, in a rectangular cell of 4 atoms. Its polar shift is the metals' along x (armchair), against the chalcogens that they face across the layer. The barrier is the top of the path over the polar form, with that form's lattice held. A free lattice could instead turn its polar axis by way of the form with the shift along the diagonal, which lies far lower. Polarisations, energies and gaps weren't checked against measurements. r²SCAN+rVV10's polar displacements are 21% off those measured in bulk crystals."], "members": [{"member": "SnSe", "r²SCAN+rVV10": 306.0, "r²SCAN": 348.0, "HSE06": 303.0, "PBEsol": 0.0, "LDA": 0.0}, {"member": "Sn₂SeTe (Sn and Se above, Sn and Te below)", "note": "In PBEsol and LDA its energies are single points with 20×20 k-points, which is finer than in most cases.", "r²SCAN+rVV10": 291.0, "r²SCAN": 323.0, "PBEsol": 172.0, "LDA": 171.0, "HSE06": 286.0}], "agreement": {"margin": 2.0, "all methods": {"on_each_member's_sign": {"agree": 1, "disagree": 0, "too_close_to_tell": 1}, "on_each_pair's_order": {"agree": 0, "disagree": 1}}, "r²SCAN against r²SCAN+rVV10": {"on_each_member's_sign": {"agree": 2, "disagree": 0}, "on_each_pair's_order": {"agree": 1, "disagree": 0}, "mean_difference": 37.0, "mean_absolute_difference_as_percent_of_the_mean_size": 12.4, "mean_absolute_difference_in_changes_between_members_as_percent_of_their_mean_size": 66.7}, "HSE06 against r²SCAN+rVV10": {"on_each_member's_sign": {"agree": 2, "disagree": 0}, "on_each_pair's_order": {"agree": 1, "disagree": 0}, "mean_difference": -4.0, "mean_absolute_difference_as_percent_of_the_mean_size": 1.3, "mean_absolute_difference_in_changes_between_members_as_percent_of_their_mean_size": 13.3}, "PBEsol against r²SCAN+rVV10": {"on_each_member's_sign": {"agree": 1, "disagree": 0, "too_close_to_tell": 1}, "on_each_pair's_order": {"agree": 0, "disagree": 1}, "mean_difference": -212.0, "mean_absolute_difference_as_percent_of_the_mean_size": 71.2, "mean_absolute_difference_in_changes_between_members_as_percent_of_their_mean_size": 1246.7}, "LDA against r²SCAN+rVV10": {"on_each_member's_sign": {"agree": 1, "disagree": 0, "too_close_to_tell": 1}, "on_each_pair's_order": {"agree": 0, "disagree": 1}, "mean_difference": -213.0, "mean_absolute_difference_as_percent_of_the_mean_size": 71.4, "mean_absolute_difference_in_changes_between_members_as_percent_of_their_mean_size": 1240.0}}}, {"quantity": "the barrier to uniform reversal with the lattice held, in meV per cell", "methods_and_checks": ["Plane-wave PAW DFT in VASP, for free-standing layers with static nuclei, each in its method's own structure. Any values in HSE06 or the RPA are instead single points on the r²SCAN+rVV10 structures. Each layer's type of structure is assumed, and it may never have been made in that form. The layer has two puckered planes, in a rectangular cell of 4 atoms. Its polar shift is the metals' along x (armchair), against the chalcogens that they face across the layer. The barrier is the top of the path over the polar form, with that form's lattice held. A free lattice could instead turn its polar axis by way of the form with the shift along the diagonal, which lies far lower. Polarisations, energies and gaps weren't checked against measurements. r²SCAN+rVV10's polar displacements are 21% off those measured in bulk crystals."], "members": [{"member": "SnSe", "r²SCAN+rVV10": 66.63, "r²SCAN": 114.68, "HSE06": 58.39, "RPA@PBEsol": 64.61}, {"member": "Sn₂SeTe (Sn and Se above, Sn and Te below)", "note": "In PBEsol and LDA its energies are single points with 20×20 k-points, which is finer than in most cases.", "r²SCAN+rVV10": 71.33, "r²SCAN": 118.81, "PBEsol": 6.84, "LDA": 5.47, "HSE06": 70.32}], "agreement": {"margin": 0.5, "all methods": {"on_each_member's_sign": {"agree": 2, "disagree": 0}, "on_each_pair's_order": {"agree": 1, "disagree": 0}}, "r²SCAN against r²SCAN+rVV10": {"on_each_member's_sign": {"agree": 2, "disagree": 0}, "on_each_pair's_order": {"agree": 1, "disagree": 0}, "mean_difference": 47.8, "mean_absolute_difference_as_percent_of_the_mean_size": 69.2, "mean_absolute_difference_in_changes_between_members_as_percent_of_their_mean_size": 12.1}, "HSE06 against r²SCAN+rVV10": {"on_each_member's_sign": {"agree": 2, "disagree": 0}, "on_each_pair's_order": {"agree": 1, "disagree": 0}, "mean_difference": -4.62, "mean_absolute_difference_as_percent_of_the_mean_size": 6.7, "mean_absolute_difference_in_changes_between_members_as_percent_of_their_mean_size": 153.8}}}, {"quantity": "the energy with no polar shift over the polar form's, on that form's lattice, in meV per cell", "methods_and_checks": ["Plane-wave PAW DFT in VASP, for free-standing layers with static nuclei, each in its method's own structure. Any values in HSE06 or the RPA are instead single points on the r²SCAN+rVV10 structures. Each layer's type of structure is assumed, and it may never have been made in that form. The layer has two puckered planes, in a rectangular cell of 4 atoms. Its polar shift is the metals' along x (armchair), against the chalcogens that they face across the layer. The barrier is the top of the path over the polar form, with that form's lattice held. A free lattice could instead turn its polar axis by way of the form with the shift along the diagonal, which lies far lower. Polarisations, energies and gaps weren't checked against measurements. r²SCAN+rVV10's polar displacements are 21% off those measured in bulk crystals."], "members": [{"member": "SnSe", "r²SCAN+rVV10": 77.41, "r²SCAN": 152.32, "PBEsol": 0.0, "LDA": 0.0, "HSE06": 68.54}, {"member": "Sn₂SeTe (Sn and Se above, Sn and Te below)", "note": "In PBEsol and LDA its energies are single points with 20×20 k-points, which is finer than in most cases.", "r²SCAN+rVV10": 101.63, "r²SCAN": 157.49, "PBEsol": 12.83, "LDA": 10.33, "HSE06": 97.79}], "agreement": {"margin": 0.5, "all methods": {"on_each_member's_sign": {"agree": 1, "disagree": 0, "too_close_to_tell": 1}, "on_each_pair's_order": {"agree": 1, "disagree": 0}}, "r²SCAN against r²SCAN+rVV10": {"on_each_member's_sign": {"agree": 2, "disagree": 0}, "on_each_pair's_order": {"agree": 1, "disagree": 0}, "mean_difference": 65.4, "mean_absolute_difference_as_percent_of_the_mean_size": 73.0, "mean_absolute_difference_in_changes_between_members_as_percent_of_their_mean_size": 78.7}, "PBEsol against r²SCAN+rVV10": {"on_each_member's_sign": {"agree": 1, "disagree": 0, "too_close_to_tell": 1}, "on_each_pair's_order": {"agree": 1, "disagree": 0}, "mean_difference": -83.1, "mean_absolute_difference_as_percent_of_the_mean_size": 92.8, "mean_absolute_difference_in_changes_between_members_as_percent_of_their_mean_size": 47.0}, "LDA against r²SCAN+rVV10": {"on_each_member's_sign": {"agree": 1, "disagree": 0, "too_close_to_tell": 1}, "on_each_pair's_order": {"agree": 1, "disagree": 0}, "mean_difference": -84.4, "mean_absolute_difference_as_percent_of_the_mean_size": 94.2, "mean_absolute_difference_in_changes_between_members_as_percent_of_their_mean_size": 57.3}, "HSE06 against r²SCAN+rVV10": {"on_each_member's_sign": {"agree": 2, "disagree": 0}, "on_each_pair's_order": {"agree": 1, "disagree": 0}, "mean_difference": -6.35, "mean_absolute_difference_as_percent_of_the_mean_size": 7.1, "mean_absolute_difference_in_changes_between_members_as_percent_of_their_mean_size": 20.8}}}, {"quantity": "the polar shift along x, in Å", "methods_and_checks": ["Plane-wave PAW DFT in VASP, for free-standing layers with static nuclei, each in its method's own structure. Any values in HSE06 or the RPA are instead single points on the r²SCAN+rVV10 structures. Each layer's type of structure is assumed, and it may never have been made in that form. The layer has two puckered planes, in a rectangular cell of 4 atoms. Its polar shift is the metals' along x (armchair), against the chalcogens that they face across the layer. The barrier is the top of the path over the polar form, with that form's lattice held. A free lattice could instead turn its polar axis by way of the form with the shift along the diagonal, which lies far lower. Polarisations, energies and gaps weren't checked against measurements. r²SCAN+rVV10's polar displacements are 21% off those measured in bulk crystals."], "members": [{"member": "SnSe", "r²SCAN+rVV10": 0.364, "r²SCAN": 0.443, "PBEsol": 0.007, "LDA": 0.003}, {"member": "Sn₂SeTe (Sn and Se above, Sn and Te below)", "note": "In PBEsol and LDA its energies are single points with 20×20 k-points, which is finer than in most cases.", "r²SCAN+rVV10": 0.346, "r²SCAN": 0.409, "PBEsol": 0.182, "LDA": 0.171}], "agreement": {"margin": 0.01, "all methods": {"on_each_member's_sign": {"agree": 1, "disagree": 0, "too_close_to_tell": 1}, "on_each_pair's_order": {"agree": 0, "disagree": 1}}, "r²SCAN against r²SCAN+rVV10": {"on_each_member's_sign": {"agree": 2, "disagree": 0}, "on_each_pair's_order": {"agree": 1, "disagree": 0}, "mean_difference": 0.071, "mean_absolute_difference_as_percent_of_the_mean_size": 20.0, "mean_absolute_difference_in_changes_between_members_as_percent_of_their_mean_size": 88.9}, "PBEsol against r²SCAN+rVV10": {"on_each_member's_sign": {"agree": 1, "disagree": 0, "too_close_to_tell": 1}, "on_each_pair's_order": {"agree": 0, "disagree": 1}, "mean_difference": -0.26, "mean_absolute_difference_as_percent_of_the_mean_size": 73.4, "mean_absolute_difference_in_changes_between_members_as_percent_of_their_mean_size": 1072.2}, "LDA against r²SCAN+rVV10": {"on_each_member's_sign": {"agree": 1, "disagree": 0, "too_close_to_tell": 1}, "on_each_pair's_order": {"agree": 0, "disagree": 1}, "mean_difference": -0.268, "mean_absolute_difference_as_percent_of_the_mean_size": 75.5, "mean_absolute_difference_in_changes_between_members_as_percent_of_their_mean_size": 1033.3}}}, {"quantity": "the gap, in eV", "methods_and_checks": ["Plane-wave PAW DFT in VASP, for free-standing layers with static nuclei, each in its method's own structure. Any values in HSE06 or the RPA are instead single points on the r²SCAN+rVV10 structures. Each layer's type of structure is assumed, and it may never have been made in that form. The layer has two puckered planes, in a rectangular cell of 4 atoms. Its polar shift is the metals' along x (armchair), against the chalcogens that they face across the layer. The barrier is the top of the path over the polar form, with that form's lattice held. A free lattice could instead turn its polar axis by way of the form with the shift along the diagonal, which lies far lower. Polarisations, energies and gaps weren't checked against measurements. r²SCAN+rVV10's polar displacements are 21% off those measured in bulk crystals."], "members": [{"member": "SnSe", "r²SCAN+rVV10": 1.376, "r²SCAN": 1.476, "PBEsol": 0.643, "PBEsol with spin–orbit coupling": 0.599, "LDA": 0.598, "HSE06": 1.61}, {"member": "Sn₂SeTe (Sn and Se above, Sn and Te below)", "note": "In PBEsol and LDA its energies are single points with 20×20 k-points, which is finer than in most cases.", "r²SCAN+rVV10": 1.024, "r²SCAN": 1.13, "PBEsol": 0.529, "PBEsol with spin–orbit coupling": 0.426, "LDA": 0.459, "HSE06": 1.208}], "agreement": {"margin": 0.02, "all methods": {"on_each_member's_sign": {"agree": 2, "disagree": 0}, "on_each_pair's_order": {"agree": 1, "disagree": 0}}, "r²SCAN against r²SCAN+rVV10": {"on_each_member's_sign": {"agree": 2, "disagree": 0}, "on_each_pair's_order": {"agree": 1, "disagree": 0}, "mean_difference": 0.103, "mean_absolute_difference_as_percent_of_the_mean_size": 8.6, "mean_absolute_difference_in_changes_between_members_as_percent_of_their_mean_size": 1.7}, "PBEsol against r²SCAN+rVV10": {"on_each_member's_sign": {"agree": 2, "disagree": 0}, "on_each_pair's_order": {"agree": 1, "disagree": 0}, "mean_difference": -0.614, "mean_absolute_difference_as_percent_of_the_mean_size": 51.2, "mean_absolute_difference_in_changes_between_members_as_percent_of_their_mean_size": 67.6}, "PBEsol with spin–orbit coupling against r²SCAN+rVV10": {"on_each_member's_sign": {"agree": 2, "disagree": 0}, "on_each_pair's_order": {"agree": 1, "disagree": 0}, "mean_difference": -0.688, "mean_absolute_difference_as_percent_of_the_mean_size": 57.3, "mean_absolute_difference_in_changes_between_members_as_percent_of_their_mean_size": 50.9}, "LDA against r²SCAN+rVV10": {"on_each_member's_sign": {"agree": 2, "disagree": 0}, "on_each_pair's_order": {"agree": 1, "disagree": 0}, "mean_difference": -0.671, "mean_absolute_difference_as_percent_of_the_mean_size": 56.0, "mean_absolute_difference_in_changes_between_members_as_percent_of_their_mean_size": 60.5}, "HSE06 against r²SCAN+rVV10": {"on_each_member's_sign": {"agree": 2, "disagree": 0}, "on_each_pair's_order": {"agree": 1, "disagree": 0}, "mean_difference": 0.209, "mean_absolute_difference_as_percent_of_the_mean_size": 17.4, "mean_absolute_difference_in_changes_between_members_as_percent_of_their_mean_size": 14.2}}}]}